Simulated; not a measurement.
{"formula": "PbAc2I2", "space_group": "R-3m", "property": "orbital make-up of the electronic states", "method": {"name": "r²SCAN+rVV10, with Löwdin's projections of the states", "program": "our DFT code", "known_error": "In our tests on 61 crystals, our DFT code and VASP agreed within 0.05 eV on a centre and 1 point on a share nine times in ten, but another choice of orbitals often changes a share by 10 to 60% of itself, and typically moves a centre by 0.1 eV, or by 0.3 for an early metal's d and 0.7 for a metal's p."}, "notes": ["Our DFT code projects the states on free atoms' orbitals, made orthogonal by Löwdin's method, and our own script averages over energy, so counts and shares are approximate.", "A shell's centre is the mean energy of the middle 80% of its filled states, over all its element's atoms, and its marks are the means around their 10% and 90% points. Its count includes its share of the bonds, so a formally empty shell has one too.", "Energies are from the valence-band top, and states are counted down to −12 eV, or −17 for Pb 6s, Pb 6p, Ac 6d and I 5p. A shell may have gaps between its marks, so its centre is a mean and needn't be a level. Weight in a distant band can pull a mark far out, and the centre too.", "The shares of the highest filled and the lowest empty state are means over any states that are degenerate with them. Those within 0.3 eV can differ, since a flatter band nearby can outweigh that state.", "The rest of the states lies in shells that aren't named, such as most elements' outer s, or in no orbital, as between the atoms. Most metals' empty p shells aren't projected on, so their neighbours' counts and shares take in part of that weight.", "The d shell of Ac is wide enough to take in part of the neighbours' states, so its weight in the filled states can be too high.", "The f shell of Ac is empty in the free atom, so its count is mixed in from other states, and its weight in the filled states depends much on the projection.", "r²SCAN puts the empty f levels of Ac too low, so their share of the lowest empty states can be too high.", "These states are calculated without spin–orbit coupling, which would split I 5p and Pb 6p, and could mix or swap the make-up of the band edges.", "The remaining notes are on the crystal's structure and ground state.", "The ground state's two gaps alone don't show whether spin–orbit coupling has inverted the bands.", "Without spin–orbit coupling, the gap in r²SCAN+rVV10 of a compound of Pb, Bi or Po can be far wider than the real one, as it is in PbTe and Bi₂Te₃.", "With spin–orbit coupling a gap in r²SCAN+rVV10 is usually too narrow, unless the bands are inverted, so it needn't be nearer the real one than the gap without."], "structure": {"cell": {"a": 4.834, "c": 32.861}, "sites": [["Pb", "3a", 0, 0, 0], ["Ac", "6c", 0, 0, 0.3895], ["I", "6c", 0, 0, 0.2161]], "relaxed_in": "r²SCAN+rVV10", "starting_structure": "a calculated one from the Open Quantum Materials Database"}, "values": {"filled_shells": {"Pb 6s": {"electrons_per_atom": 1.4, "centre_eV": -7.66, "lower_mark_eV": -8.4, "upper_mark_eV": -7.3}, "Pb 6p": {"electrons_per_atom": 3.2, "centre_eV": -0.74, "lower_mark_eV": -4.4, "upper_mark_eV": -0.2}, "Ac 6d": {"electrons_per_atom": 1.9, "centre_eV": null, "lower_mark_eV": null, "upper_mark_eV": -0.2}, "Ac 5f": {"electrons_per_atom": 0.3, "centre_eV": -2.18, "lower_mark_eV": -6.1, "upper_mark_eV": -0.2}, "I 5p": {"electrons_per_atom": 5.2, "centre_eV": -3.59, "lower_mark_eV": -4.2, "upper_mark_eV": -3.0}}, "shares_within_0.3_eV_of_the_valence_band_top_percent": {"Pb 6p": 46, "Ac 6d": 41, "Ac 5f": 7, "I 5p": 3, "the rest": 2}, "shares_within_0.3_eV_of_the_conduction_band_bottom_percent": {"Ac 6d": 87, "I 5p": 5, "Ac 5f": 3, "Pb 6p": 2, "the rest": 3}, "shares_of_the_highest_filled_state_percent": {"Pb 6p": 43, "Ac 6d": 37, "Ac 5f": 11, "I 5p": 8, "the rest": 1}, "shares_of_the_lowest_empty_state_percent": {"Ac 6d": 92, "I 5p": 4, "the rest": 4}}, "ground_state": {"method": "r²SCAN+rVV10", "program": "our DFT code", "energy_above_hull_meV_per_atom": 0, "magnetic_order": "none"}, "notes_on_the_results": {"notes": ["Part of Ac 6d lies far down, among the s bands, which pull its lower mark down to −9.9 eV, and can pull its centre too, which comes out at −2.42 eV, so neither is given as a value."]}, "run_times": {"this_property": ["Our DFT code, r²SCAN+rVV10 single point with density of states (5 atoms, 7×7×7 k-mesh, 14×14×14 k-mesh for the density of states): 15 s on 16 vCPUs (AMD EPYC)."]}}